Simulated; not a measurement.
{"formula": "K3TbGe3O8(OH)2", "space_group": "Pnma", "property": "Bader charges", "method": {"name": "r²SCAN, with Bader's analysis of the density", "program": "our DFT code", "known_error": "In our tests on ten compounds of lanthanides with 4f in the core, our DFT code's charge on the lanthanide was 0.03 to 0.08 e higher than VASP's, and no other element's differed by more."}, "notes": ["A Bader charge is not an oxidation state: in a salt it's usually smaller, and in an alloy it also counts how the atoms share the space.", "Our own script averages the atoms' charges, and gives any maximum of the density on a bond between two like atoms of a non-metal or metalloid to those atoms.", "The remaining notes are on the crystal's structure and ground state.", "Tb is calculated as trivalent, with its 4f electrons held in the core, so their moment and levels are left out. Its PAW file is pslibrary's, regenerated with an added f projector that was set by agreement with VASP.", "Tb's filled 4f level can really lie above the anions' bands, and narrow the gap greatly.", "The gap in r²SCAN is usually too narrow, unless a real 4f level lies inside it."], "structure": {"cell": {"a": 13.702, "b": 13.609, "c": 6.052}, "sites": [["K", "4c", 0.1293, 0.25, 0.0802], ["K", "8d", 0.1324, 0.0177, 0.4133], ["Tb", "4c", 0.458, 0.25, 0.9146], ["Ge", "4c", 0.2447, 0.25, 0.589], ["Ge", "8d", 0.0992, 0.599, 0.9112], ["O", "4c", 0.1198, 0.25, 0.5782], ["O", "4c", 0.2968, 0.25, 0.8465], ["O", "8d", 0.0324, 0.6298, 0.1448], ["O", "8d", 0.0401, 0.6269, 0.6677], ["O", "8d", 0.131, 0.029, 0.9148], ["O", "8d", 0.2195, 0.6473, 0.9228], ["H", "8d", 0.0711, 0.0687, 0.8832]], "relaxed_in": "r²SCAN", "starting_structure": "a measured one from the Crystallography Open Database"}, "values": {"mean_charges_e": {"K": 0.88, "Tb": 2.27, "Ge": 2.43, "O": -1.35, "H": 0.62}, "mean_basin_volumes_Å3": {"K": 20.6, "Tb": 14.1, "Ge": 8.1, "O": 17.8, "H": 1.5}}, "ground_state": {"method": "r²SCAN", "program": "our DFT code", "energy_above_hull_meV_per_atom": 0, "magnetic_order_without_4f_moments": "none"}, "run_times": {"this_property": ["Our DFT code, r²SCAN single point with Bader charges (76 atoms, 32 k-points): 43 s on 16 vCPUs (AMD EPYC)."]}}